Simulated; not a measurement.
{"formula": "Cs2RbRuO4", "space_group": "C2", "property": "Bader charges", "method": {"name": "r²SCAN, with Bader's analysis of the density", "program": "our DFT code", "known_error": "In our tests on over 100 crystals, our DFT code's and VASP's mean charges of an element differed by 0.01 e in the median, and by about 0.3 e at most, in perchlorates, where our DFT code's match a calculation with all the electrons."}, "notes": ["A Bader charge is not an oxidation state: in a salt it's usually smaller, and in an alloy it also counts how the atoms share the space.", "Our own script averages the atoms' charges, and gives any maximum of the density on a bond between two like atoms of a non-metal or metalloid to those atoms.", "The remaining notes are on the crystal's structure and ground state.", "r²SCAN can choose the wrong magnetic order, or give one to a crystal that really has none."], "caution": "The crystal's structure or ground state is in some doubt; see the notes after the results.", "structure": {"cell": {"a": 9.046, "b": 7.644, "c": 6.973, "beta": 130.34}, "sites": [["Cs", "2a", 0, 0, 0], ["Cs", "2b", 0, 0.7244, 0.5], ["Rb", "2a", 0, 0.5018, 0], ["Ru", "2b", 0, 0.2119, 0.5], ["O", "4c", 0.1454, 0.3101, 0.8132], ["O", "4c", 0.185, 0.096, 0.5179]], "relaxed_in": "r²SCAN", "starting_structure": "a calculated one from the Alexandria database"}, "values": {"mean_charges_e": {"Cs": 0.85, "Rb": 0.85, "Ru": 1.78, "O": -1.08}, "mean_basin_volumes_Å3": {"Cs": 35.1, "Rb": 26.1, "Ru": 14.9, "O": 18.2}}, "ground_state": {"method": "r²SCAN", "program": "our DFT code", "energy_above_hull_meV_per_atom": 39, "magnetic_order": "antiferromagnetic"}, "notes_on_the_results": {"notes": ["The remaining notes are on the crystal's structure and ground state.", "The crystal's relaxation began in space group I-4 with 8 atoms in the primitive cell, and didn't keep that symmetry.", "Without a U, the gap in r²SCAN of a compound with moments on an open d shell can be several times too narrow.", "The ground state leaves out spin–orbit coupling, which is strong on Ru, and can change or remove the moments, and with them the order and any gap."]}, "run_times": {"this_property": ["Our DFT code, r²SCAN single point with Bader charges (16 atoms, 100 k-points, spin-polarised): 37 s on 16 vCPUs (Intel Xeon)."]}}